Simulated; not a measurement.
{"formula": "Mn3(PO4)2", "space_group": "P2_1/c", "property": "dielectric response", "method": {"name": "r²SCAN+U (U = 1.7 eV on Mn) finite displacements for the vibrations and the Born charges, by forces and Berry phases, and HSE06 perturbation theory for the electronic permittivity, at 0 K, in its magnetic order", "program": "dft", "known_error": "In our tests of this method on magnetic insulators in which HSE06 gave a value, most of them with a U, the electronic permittivity was typically 5% from the measured one (12 crystals, whose mean errors reached 10%), and the static one typically 7% (15, many measured at room temperature, whose mean errors reached 21%)."}, "notes": ["Perturbation theory here doesn't take r²SCAN with spin, so the electronic permittivity is HSE06's, on the same structure.", "The indices and the reflectance, at normal incidence, hold well below the gap and above the vibrations, and the polarisability is by Clausius and Mossotti's relation. A single permittivity is a mean over directions, and the single index and the reflectance follow from the mean electronic permittivity. The principal indices are listed lowest first, and the birefringence is their spread.", "Tensors have x along a and y in the plane of a and b, and a Born tensor is that of the atom at its site's listed position, with a row for each direction of the field. An element's sites are numbered in the structure's order.", "The listed frequencies are harmonic, at Γ and transverse, with each degenerate set given once. Stability away from Γ wasn't calculated.", "The remaining notes are on the crystal's structure and ground state.", "In our tests on oxides of divalent Mn or Ni, the gap in r²SCAN with a U was mostly too narrow, by up to 1.8 eV.", "r²SCAN+U can choose the wrong magnetic order, or give one to a crystal that really has none."], "caution": "The crystal's structure or ground state is in some doubt; see the notes after the results.", "values": {"static_permittivity": 10.4, "electronic_permittivity": 2.93, "ionic_permittivity": 7.51, "refractive_index": 1.71, "principal_refractive_indices": [1.702, 1.71, 1.724], "birefringence": 0.022, "reflectance_below_the_gap": 0.069, "electronic_polarisability_Å3_per_formula_unit": 14.6, "static_permittivity_tensor": [[12.7, 0, -0.9], [0, 8.11, 0], [-0.9, 0, 10.5]], "electronic_permittivity_tensor": [[2.96, 0, -0.02], [0, 2.9, 0], [-0.02, 0, 2.94]], "born_charges_e": [{"site": "Mn1", "mean": 2.49, "tensor": [[2.43, -0.15, -0.02], [-0.16, 2.64, -0.1], [-0.04, -0.11, 2.39]]}, {"site": "Mn2", "mean": 2.4, "tensor": [[2.49, -0.08, 0.09], [-0.08, 1.92, -0.03], [0.08, -0.06, 2.79]]}, {"site": "Mn3", "mean": 2.4, "tensor": [[2.35, -0.16, -0.12], [-0.26, 2.41, -0.07], [-0.14, 0.04, 2.42]]}, {"site": "P1", "mean": 3.46, "tensor": [[3.41, 0.23, -0.06], [0.05, 3.43, -0.09], [-0.07, 0.06, 3.55]]}, {"site": "P2", "mean": 3.56, "tensor": [[3.81, -0.08, -0.16], [0.17, 3.61, -0.18], [-0.07, 0.04, 3.26]]}, {"site": "O1", "mean": -1.77, "tensor": [[-2.09, -0.26, -0.02], [-0.29, -2.03, -0.06], [0.04, -0.05, -1.2]]}, {"site": "O2", "mean": -1.82, "tensor": [[-1.26, -0.02, -0.09], [-0.03, -1.91, -0.48], [-0.08, -0.49, -2.29]]}, {"site": "O3", "mean": -1.75, "tensor": [[-1.44, 0.25, 0.03], [0.28, -1.81, 0.61], [0.01, 0.56, -2.01]]}, {"site": "O4", "mean": -1.8, "tensor": [[-2.17, -0.61, 0.07], [-0.69, -1.68, -0.17], [0.07, -0.21, -1.55]]}, {"site": "O5", "mean": -1.79, "tensor": [[-1.83, 0.1, -0.28], [0.03, -1.07, -0.05], [-0.31, -0.04, -2.47]]}, {"site": "O6", "mean": -1.79, "tensor": [[-1.96, 0.16, 0.54], [0.1, -1.16, -0.03], [0.56, -0.08, -2.24]]}, {"site": "O7", "mean": -1.77, "tensor": [[-1.73, -0.4, -0.17], [-0.32, -2.37, -0.08], [-0.19, -0.09, -1.19]]}, {"site": "O8", "mean": -1.82, "tensor": [[-2.0, 0.83, 0.21], [0.83, -2.0, 0.1], [0.14, 0.13, -1.45]]}], "infrared_active_frequencies_cm-1": [62, 75, 76, 91, 97, 98, 103, 104, 111, 116, 120, 127, 136, 144, 148, 158, 163, 165, 169, 169, 184, 188, 189, 200, 210, 215, 222, 238, 239, 246, 252, 263, 269, 295, 297, 311, 339, 388, 390, 391, 401, 412, 437, 453, 473, 481, 485, 535, 542, 552, 561, 566, 566, 570, 575, 599, 618, 621, 626, 947, 952, 961, 964, 987, 990, 1013, 1018, 1027, 1030, 1033, 1037, 1044, 1090, 1113, 1118], "permittivity_that_each_adds": [0.05, 0.0, 0.28, 0.01, 0.41, 0.01, 0.3, 0.12, 0.59, 0.5, 0.04, 0.21, 0.01, 0.12, 0.13, 0.18, 0.49, 0.23, 0.93, 0.36, 0.03, 0.01, 0.14, 0.0, 0.36, 0.02, 0.14, 0.01, 0.05, 0.0, 0.03, 0.2, 0.05, 0.0, 0.13, 0.03, 0.25, 0.09, 0.09, 0.0, 0.0, 0.01, 0.01, 0.0, 0.0, 0.01, 0.0, 0.06, 0.04, 0.0, 0.05, 0.0, 0.01, 0.04, 0.01, 0.06, 0.0, 0.04, 0.0, 0.0, 0.0, 0.0, 0.02, 0.15, 0.03, 0.0, 0.17, 0.01, 0.14, 0.01, 0.01, 0.0, 0.01, 0.01, 0.0], "other_optical_frequencies_cm-1": [68, 81, 81, 92, 92, 94, 99, 104, 106, 111, 112, 126, 126, 145, 147, 150, 155, 159, 163, 173, 178, 185, 187, 194, 201, 203, 213, 215, 228, 228, 233, 240, 247, 251, 278, 293, 301, 303, 322, 350, 381, 389, 402, 407, 421, 437, 445, 450, 453, 464, 535, 544, 555, 556, 572, 577, 580, 591, 607, 626, 632, 632, 953, 955, 956, 957, 1000, 1007, 1018, 1026, 1028, 1031, 1038, 1047, 1053, 1056, 1081, 1115], "highest_polar_longitudinal_frequency_cm-1": 1141}, "structure": {"cell": {"a": 8.793, "b": 11.509, "c": 6.261, "beta": 98.9}, "sites": [["Mn", "4e", 0.0581, 0.115, 0.1514], ["Mn", "4e", 0.2744, 0.0747, 0.6686], ["Mn", "4e", 0.3656, 0.6944, 0.6261], ["P", "4e", 0.0875, 0.6393, 0.888], ["P", "4e", 0.3929, 0.086, 0.1922], ["O", "4e", 0.0646, 0.205, 0.604], ["O", "4e", 0.0722, 0.5678, 0.6765], ["O", "4e", 0.1251, 0.567, 0.0952], ["O", "4e", 0.2186, 0.7272, 0.8745], ["O", "4e", 0.2711, 0.0819, 0.9874], ["O", "4e", 0.2992, 0.1243, 0.3678], ["O", "4e", 0.4677, 0.5348, 0.7413], ["O", "4e", 0.4819, 0.6766, 0.3321]], "relaxed_in": "r²SCAN+U (U = 1.7 eV on Mn)", "starting_structure": "a calculated one from the Materials Project"}, "ground_state": {"method": "r²SCAN+U", "program": "dft", "energy_above_hull_meV_per_atom": 0, "magnetic_order": "ferrimagnetic", "kind_of_order_is_decided_in_this_method": false}, "notes_on_the_results": {"notes": ["Of the 7.51 that the ions add to the mean permittivity, 0.93 comes from the vibration at 169 cm⁻¹ (kinetic energy 51% O and 43% Mn). The lowest vibration that adds 0.1 or more is at 76 cm⁻¹ (57% Mn and 41% O), and adds 0.28. The polar vibrations' mean frequency, weighted by what each adds and taken over inverse squares, is 145 cm⁻¹.", "The lowest optical vibration's kinetic energy is 62% Mn, 25% O and 12% P, and the highest one's 59% O and 41% P.", "The structure's symmetry forbids piezoelectricity.", "For comparison, the crystal was relaxed again and calculated wholly in PBEsol, with a U of 3.9 eV on Mn. Its volume there is 0.1% larger. Its gap on the k-mesh is then 2.97 eV. That gives a mean electronic permittivity of 3.23 and a static one of 10.9, with the lowest vibration at 62 cm⁻¹. That relaxation, and any run in PBEsol with phonons or Berry phases, count in this record's times, but not in its values.", "The remaining notes are on the crystal's structure and ground state.", "The magnetic order is undecided, since the lowest states are too close to rank with confidence.", "The gap depends on the order: in r²SCAN+U and on the same k-points, another state, with opposed spins and no net moment, has a gap that is 0.22 eV wider."]}, "run_times": {"this_property": ["r²SCAN+U finite-difference Γ-point phonons with their ground state (52 atoms, 20 k-points, spin-polarised): 54 min on 16 vCPUs (AMD EPYC).", "r²SCAN+U single point with Berry-phase polarisation, 51 runs (52 atoms, 24 k-points, spin-polarised): 2.6 to 14 min each on 16 vCPUs, summing to 4.9 h.", "r²SCAN+U single point with Berry-phase polarisation, 28 runs (52 atoms, 24 k-points, spin-polarised): 30 to 34 s each on one H100 GPU, summing to 15 min.", "HSE06 single point (52 atoms, 4 k-points, spin-polarised): 41 s on 16 vCPUs (AMD EPYC).", "HSE06 DFPT permittivity and Born charges with their ground state (52 atoms, 4 k-points, spin-polarised): 12 min on 32 vCPUs (AMD EPYC).", "PBEsol+U single point, 2 runs (52 atoms, spin-polarised): 47 s (20 k-points) and 1.9 min (72 k-points) on 4 vCPUs.", "PBEsol+U relaxation (52 atoms, 20 k-points, spin-polarised, 6 steps): 74 s on 4 vCPUs (Intel Xeon 6975P-C).", "PBEsol+U single point with band energies, 2 runs (52 atoms, 72 k-points, spin-polarised): 52 s (bands at 11 k-points) and 69 s (bands at 65 k-points) on 16 vCPUs.", "PBEsol+U single point with band energies (52 atoms, 72 k-points, bands at 21 k-points, spin-polarised): 3.5 min on 4 vCPUs (Intel Xeon Platinum 8259CL).", "PBEsol+U DFPT Γ-point phonons, permittivity and Born charges with their ground state (52 atoms, 20 k-points, further k-points of its own for the field's response, spin-polarised): 6.5 min on 16 vCPUs (AMD EPYC).", "Together these used 102 vCPU-hours and 15 min of an H100."]}}